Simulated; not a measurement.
{"formula": "Ba(AsF6)(BF4)", "space_group": "Pnma", "property": "band gap", "method": {"name": "HSE06, without phonons or spin–orbit coupling, but for the values that name the coupling", "program": "dft"}, "structure": {"cell": {"a": 10.519, "b": 6.346, "c": 11.949}, "sites": [["Ba", "4c", 0.2372, 0.25, 0.1105], ["B", "4c", 0.3602, 0.25, 0.4281], ["As", "4c", 0.4818, 0.25, 0.8009], ["F", "4c", 0.0773, 0.25, 0.815], ["F", "4c", 0.3245, 0.25, 0.3153], ["F", "4c", 0.3864, 0.25, 0.9202], ["F", "4c", 0.4927, 0.25, 0.4353], ["F", "8d", 0.0757, 0.0552, 0.6368], ["F", "8d", 0.115, 0.5555, 0.2427], ["F", "8d", 0.1888, 0.571, 0.9807]], "relaxed_in": "r²SCAN", "starting_structure": "a calculated one from the Materials Project"}, "values": {"band_gap_eV": 8.15, "gap_type": "direct", "valence_top_at": "Γ", "conduction_bottom_at": "Γ", "least_direct_gap_eV": 8.15, "band_gap_with_spin_orbit_eV": 8.15}, "ground_state": {"method": "r²SCAN", "program": "dft", "energy_above_hull_meV_per_atom": 0, "band_gap_eV": 6.57, "magnetic_order": "none"}, "notes_on_the_results": {"notes": ["Spin–orbit coupling doesn't change the gap in r²SCAN on this structure, and so is taken not to change HSE06's."], "on_the_method": {"known_error": "In our tests on 19 halides to which it gave over 6 eV, HSE06 was 2 eV narrower than the measured gap on average."}}, "run_times": {"this_property": ["HSE06 single point with band energies (52 atoms, 12 k-points, bands at 6 k-points): 54 s on 32 vCPUs (AMD EPYC).", "r²SCAN+SOC single point with band energies (52 atoms, 12 k-points, with a search for the band edges over many further k-points): 72 s on 16 vCPUs (AMD EPYC).", "Together these used 48 vCPU-minutes.", "Of these, the runs added for a study of the band edges with spin–orbit coupling (methods run: r²SCAN+SOC) used 19 vCPU-minutes.", "A calculation may also rest on runs that weren't added for it."]}}